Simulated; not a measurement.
{"material": "amorphous Ge₄₈Se₅₂", "family": "infrared chalcogenide glasses", "design": {"base": "Ge", "second": "Se", "second_percent": 52, "third": null, "third_percent": 0, "fourth": null, "fourth_percent": 0}, "nominal_atomic_percent": {"Ge": 48.0, "Se": 52.0}, "method": "One cell of this glass, which learned potentials quenched from the melt and DFT then relaxed. One cell's values scatter about the glass's. The melts were cooled under a load, which was chosen to bring six trial glasses near their measured densities. So fast a quench leaves more disorder than a real glass has, and the composition may really crystallise or unmix. VASP then calculated the cells in r²SCAN+rVV10 at one k-point, without spin. A cell counts as relaxed if no force is over 0.15 eV/Å. A learned potential proposes how the ions follow a strain or a field, and directions in which it slides are pinned. That can leave one cell's modulus a fifth too high. The moduli are Voigt's averages, an upper bound. Neighbours are counted within 0.4 Å of the sum of their covalent radii but not across four-membered rings, and their means are over the atoms. The mean bond length averages each kind of bond's median. The formation energy is from the elements' crystals and molecules, whose runs had their own cutoff and k-meshes, with no correction. The electrons' responses are plain r²SCAN's. The spectrum is of independent electrons on a finer mesh, with the empty bands raised by HSE06's shift. Tauc's line is fitted where α is 100,000 to 400,000 per cm. The index is at 1550 nm, from that spectrum alone. The index leaves out the defects' absorption, below the Tauc gap or under 0.25 eV in r²SCAN. A nearly gapless cell's index can be a fifth from the others'.", "check_against_measurements": {"summary": "Against measurements on chalcogenide films and glasses, this method's mean error, and its root-mean-square error in a change, were: density 3% low and 4% (32 cases, and 1 with no value); Young's modulus 14% low and 20% (32 cases); index 7% high and 11% (18 cases); dielectric constant κ 4% high and 24% (8 cases, and 2 with no value); Tauc gap 22% low and 29% (27 cases). Over amorphous materials of all sorts, they were 1% high and 2% for 50 bond lengths, and 1% high and 13% for 53 coordination numbers. Between like materials the Tauc gap did no better than predicting no change. There were too few cases to judge dielectric constant κ. No formation energy or thermal conductivity was compared.", "properties": {"density": {"bar": "met", "least_change_taken_as_resolved": "10%"}, "Young's modulus": {"bar": "missed, with an error in a change of 20%, against a bar of 13% and 44% for predicting no change", "least_change_taken_as_resolved": "22%"}, "refractive index": {"bar": "missed, with an error in a change of 11%, against a bar of 3.5% and 22% for predicting no change", "least_change_taken_as_resolved": "13%"}, "mean bond length": {"bar": "missed, with an error in a change of 2.7% among films, against a bar of 2% and 22% for predicting no change", "least_change_taken_as_resolved": "4%"}, "mean coordination number": {"bar": "missed, with an error in a change of 13% (15% among films), against a bar of 10% and 69% for predicting no change", "least_change_taken_as_resolved": "17%"}}, "failed": {"Tauc gap, between like materials": "an error in a change of 29%, against a bar of 9% and 24% for predicting no change"}}, "atoms_in_the_cell": {"Ge": 48, "Se": 52}, "density_g_per_cm3": 4.851, "youngs_modulus_gpa": 32.507, "mean_coordination": 2.96, "mean_bond_length_angstrom": 2.508, "formation_energy_ev_per_atom": -0.137, "static_dielectric_constant": 20.832, "refractive_index": 3.497, "tauc_gap_ev": 0.775, "bulk_modulus_gpa": 24.489, "shear_modulus_gpa": 12.71, "electronic_dielectric_constant": 11.013, "hse06_gap_between_levels_at_gamma_ev": 0.845, "failures": [], "structure_from_the_learned_potential": {"cubic_cell_side_angstrom": 13.811, "positions_angstrom": {"Ge": [[12.728, 2.988, 1.585], [7.486, 8.003, 9.174], [2.976, 7.371, 11.476], [9.94, 1.749, 7.335], [9.537, 10.33, 6.852], [9.434, 13.272, 9.984], [9.086, 5.6, 12.568], [9.681, 3.713, 3.846], [3.415, 2.236, 7.14], [0.533, 8.102, 10.824], [13.499, 8.692, 5.426], [5.682, 7.652, 2.37], [1.917, 5.198, 2.732], [12.177, 4.893, 11.672], [11.914, 11.076, 3.194], [4.99, 5.128, 4.757], [3.526, 6.286, 7.743], [10.456, 5.852, 8.717], [8.739, 8.904, 13.68], [13.701, 10.302, 7.392], [3.923, 9.525, 9.061], [4.027, 0.9, 10.031], [8.489, 4.037, 10.752], [4.632, 12.698, 3.947], [13.643, 2.037, 8.351], [12.364, 7.342, 13.465], [9.323, 1.35, 1.447], [1.175, 8.706, 3.278], [6.404, 12.231, 12.034], [3.701, 9.231, 2.848], [6.921, 2.037, 11.179], [11.757, 11.659, 6.759], [1.589, 1.627, 13.311], [5.738, 5.822, 0.593], [10.446, 5.056, 0.794], [1.197, 12.108, 8.543], [12.458, 0.244, 13.215], [7.614, 12.547, 6.331], [13.281, 11.69, 10.501], [11.555, 5.158, 6.399], [2.961, 2.225, 4.554], [13.018, 9.879, 13.506], [3.12, 4.392, 0.652], [4.195, 1.162, 13.659], [5.903, 11.307, 0.704], [1.758, 3.973, 10.11], [11.422, 11.782, 13.249], [7.344, 1.473, 4.368]], "Se": [[10.972, 5.613, 4.093], [10.254, 11.828, 1.604], [3.591, 10.71, 0.979], [2.946, 6.352, 4.609], [7.89, 10.585, 5.098], [8.079, 11.574, 8.534], [0.89, 3.942, 13.374], [9.187, 8.007, 7.305], [1.102, 0.244, 7.112], [0.852, 3.305, 3.792], [8.41, 3.895, 1.82], [1.837, 8.447, 8.653], [0.095, 0.627, 1.304], [7.193, 7.09, 12.732], [12.626, 12.719, 4.702], [6.712, 6.713, 4.347], [4.872, 3.22, 3.336], [5.157, 4.291, 6.961], [6.342, 13.032, 2.36], [4.599, 9.18, 11.281], [2.665, 0.105, 3.44], [11.452, 13.43, 8.415], [6.39, 0.881, 9.197], [1.068, 10.499, 12.139], [12.122, 2.667, 6.358], [9.33, 0.082, 5.413], [11.051, 1.814, 3.294], [3.458, 6.831, 0.009], [10.666, 3.439, 9.949], [3.889, 5.548, 10.128], [5.611, 0.062, 5.923], [9.828, 11.326, 11.558], [13.633, 6.482, 6.313], [12.397, 9.586, 9.283], [11.335, 9.078, 4.373], [4.159, 10.548, 4.827], [8.238, 3.458, 5.691], [7.892, 5.398, 8.809], [0.22, 0.734, 11.504], [4.703, 2.81, 11.779], [7.253, 9.483, 1.859], [3.621, 11.809, 8.41], [0.148, 6.806, 2.25], [1.572, 3.817, 7.547], [10.612, 7.064, 11.383], [5.391, 8.267, 7.61], [13.648, 5.583, 9.838], [10.917, 2.077, 13.399], [0.145, 10.61, 1.905], [7.491, 0.54, 12.924], [4.008, 13.046, 12.036], [10.371, 7.564, 1.286]]}}, "structure_relaxed_by_dft": {"cubic_cell_side_angstrom": 13.749, "positions_angstrom": {"Ge": [[12.7, 2.961, 1.677], [7.318, 7.715, 9.041], [2.859, 7.326, 11.373], [9.977, 1.744, 7.483], [9.681, 9.932, 6.914], [9.394, 13.276, 9.988], [9.07, 5.544, 12.485], [9.617, 3.708, 3.78], [3.388, 2.183, 7.072], [0.394, 8.157, 10.664], [13.387, 8.812, 5.407], [5.624, 7.667, 2.315], [1.885, 5.178, 2.689], [12.097, 4.796, 11.563], [11.946, 11.233, 3.164], [4.969, 5.133, 4.682], [3.426, 6.22, 7.684], [10.164, 5.968, 8.475], [8.719, 8.871, 13.571], [13.41, 10.564, 7.203], [3.888, 9.47, 9.033], [3.974, 1.137, 10.124], [8.566, 3.843, 10.783], [4.698, 12.641, 4.005], [13.591, 2.04, 8.356], [12.292, 7.255, 13.368], [9.293, 1.212, 1.485], [1.144, 8.708, 3.287], [6.318, 12.1, 11.969], [3.643, 9.215, 2.848], [6.972, 1.966, 11.236], [11.446, 11.923, 6.513], [1.625, 1.635, 13.318], [5.692, 5.824, 0.578], [10.433, 5.012, 0.731], [1.245, 12.018, 8.448], [12.417, 0.243, 13.131], [7.707, 12.352, 6.389], [13.284, 11.733, 10.434], [11.443, 5.114, 6.352], [2.998, 2.203, 4.49], [12.924, 9.799, 13.437], [3.082, 4.378, 0.61], [4.255, 1.12, 13.739], [5.863, 11.249, 0.698], [1.801, 3.856, 10.025], [11.376, 11.75, 13.147], [7.398, 1.417, 4.361]], "Se": [[11.085, 5.505, 4.001], [10.236, 11.968, 1.578], [3.56, 10.691, 0.958], [2.902, 6.345, 4.553], [7.827, 10.336, 5.278], [8.133, 11.518, 8.593], [0.816, 3.934, 13.359], [8.749, 7.467, 7.009], [1.172, 0.296, 7.084], [0.844, 3.266, 3.777], [8.372, 3.894, 1.722], [1.795, 8.457, 8.584], [0.094, 0.611, 1.317], [7.164, 7.025, 12.649], [12.93, 12.772, 4.616], [6.665, 6.739, 4.285], [4.852, 3.231, 3.237], [5.114, 4.296, 6.882], [6.412, 12.895, 2.405], [4.581, 9.092, 11.246], [2.755, 0.09, 3.361], [11.488, 13.523, 8.479], [6.284, 1.062, 9.179], [1.043, 10.45, 12.067], [12.096, 2.624, 6.377], [9.327, 0.049, 5.432], [10.964, 1.76, 3.35], [3.403, 6.816, 0.004], [10.722, 3.245, 9.966], [3.862, 5.458, 10.069], [5.716, 0.058, 5.94], [9.725, 11.285, 11.526], [13.348, 6.711, 6.549], [12.33, 9.676, 9.189], [11.239, 9.235, 4.31], [4.107, 10.516, 4.852], [8.166, 3.495, 5.614], [7.79, 5.054, 8.851], [0.279, 0.715, 11.469], [4.821, 2.874, 11.954], [7.242, 9.443, 1.807], [3.68, 11.762, 8.397], [0.135, 6.809, 2.209], [1.578, 3.826, 7.47], [10.589, 7.033, 11.293], [5.287, 8.191, 7.53], [13.652, 5.505, 9.799], [10.843, 2.02, 13.364], [0.166, 10.592, 1.848], [7.473, 0.39, 12.925], [3.95, 13.05, 11.986], [10.322, 7.539, 1.263]]}}, "run_times": ["melt and quench on a learned NEP in LAMMPS, and an anneal on PET-MAD-S 1.6, 6 runs (100 atoms): 841 to 1,242 s each on 4 vCPUs (AMD EPYC, Intel Xeon).", "r²SCAN+rVV10 relaxation in VASP, 6 runs (100 atoms): 510 to 1,017 s each on 16 vCPUs (AMD EPYC, Intel Xeon).", "r²SCAN response to a field in VASP, 3 runs (100 atoms): 1,156 to 1,528 s each on 16 vCPUs (AMD EPYC, Intel Xeon).", "r²SCAN+rVV10 force constants in VASP, 3 runs (100 atoms): 444 to 748 s each on 16 vCPUs (AMD EPYC).", "r²SCAN+rVV10 elastic constants in VASP, 6 runs (100 atoms): 583 to 904 s each on 16 vCPUs (AMD EPYC, Intel Xeon).", "HSE06 levels in VASP, 4 runs (100 atoms): 135 to 229 s each on 16 vCPUs (AMD EPYC, Intel Xeon).", "r²SCAN optical spectrum in VASP, 4 runs (100 atoms): 331 to 587 s each on 16 vCPUs (AMD EPYC, Intel Xeon).", "r²SCAN response to a field in VASP, with no result: 46 s on 16 vCPUs (Intel Xeon)."]}